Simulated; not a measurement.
{"reaction": "[Au(C₂HO₄)(H₂O)₃]²⁺ ⇌ [Au(C₂O₄)(H₂O)₂]⁺ + H₂O + H⁺", "what": "Loss of a proton from Au(III) with 1 × oxalate, at a net charge of +2", "ligand": {"name": "oxalate", "as_a_neutral_molecule": "C₂H₂O₄", "SMILES_without_its_movable_protons,_and_with_its_donors_numbered": "[O-:1]C(=[O:2])C([O-:3])=[O:4]"}, "about": "An equilibrium in water at 25 °C and infinite dilution, of the sort that decides what wet etches, cleans and polishes dissolve and keep in solution. A complex here has one central atom, and is given in its lowest form found, with whatever number of bound waters that has. Ions and ligands are crossed to fill series, so many of these species would really precipitate, polymerise or react further, or form too slowly to be seen, and none of that is considered.", "series": ["Loss of a proton from M(III) with 1 × oxalate, at a net charge of +2", "Loss of a proton from Au(III) with 1 × L, at a net charge of +2", "Loss of a proton from Au(III) with n × oxalate, at a net charge of +4 − 2n", "Loss of a proton from Au(III) with 1 × oxalate, at a net charge of q"], "method": {"solvent": "There are two models of the water, both inside a continuum. The fuller one gives each solute 12 explicit outer waters, beyond any that are bound to its centre. The other has no outer waters. The continuum has no hydrogen bonds, and hydrates small or highly charged ions too weakly, so without outer waters a reaction that neutralises charge is often too favourable by many powers of ten.", "structures": "The learned potential OrbMol-v2, with a cheap continuum and corrections from DFT, searched the number of bound waters, the donors, the protons' places, the shape and the conformation. The lowest forms were then relaxed in B3LYP-D4 by PySCF, in C-PCM water with SMD's radii, with def2-SVP on H to F, def2-TZVP on heavier atoms (less the main groups' f functions), and diffuse functions on N, chalcogens and halogens. They were ranked by their free energy in ωB97M-V, the main method, less 8 kJ/mol for each bound water, which is our estimate of its gain from outer waters. The lowest was given outer waters, as were any close second and any likely form with one or two more bound waters, which may last only among outer ones. The lowest of those was then taken, by that method and the potential's vibrations, or by DFT's own where those were in doubt. It's used in every method. The model with no outer waters uses the form from which that cluster was begun, which needn't be its own lowest. Except under its clusters, a species is described below as it is with no outer waters.", "outer_waters": "The learned potential searched about 250 arrangements of the outer waters on that form, and B3LYP-D4 relaxed the whole of the likeliest cluster in which the solute keeps its protons and ligands. Its vibrations are from one-sided differences of DFT's forces, less the potential's estimate of their anharmonic error. A solute X has the chemical potential of X(H₂O)₁₂, less that of (H₂O)₁₂ at a twelfth of the liquid's concentration. One minimum so stands for the liquid's many arrangements. Bound waters may come off as it relaxes, which leaves more than 12 outer ones, and those further ones are subtracted at water's own chemical potential. The solute's conformation isn't searched again among the waters, so it may keep an inner hydrogen bond that they would really open. A free ligand, or an ion with only water's ligands, usually has the mean of two or three independent searches. Any CCSD(T) value with outer waters is ωB97M-V's, plus what CCSD(T) changes in the reaction without them, in which each proton is for this counted as H₃O⁺ less H₂O. There is none if a species has another form among the waters.", "free_energies": "All methods share the terms for nuclear motion: a rigid rotor with B3LYP-D4's unscaled harmonic vibrations, from differences of its forces, with Grimme's free-rotor entropy for modes under about 100 cm⁻¹. Small imaginary wavenumbers, which waters' nearly free turns often give, count as real. The terms include the spin's multiplicity and the symmetry number, which for a complex and its clusters is that of its donors on the nearest ideal polyhedron, halved if it's chiral and its ligand isn't. A linear complex has the whole molecule's, if that is larger. Other forms, conformers and orbital degeneracy aren't counted. Solutes are at 1 mol/L, and water is the pure liquid.", "energies": "Final energies are single points by PySCF, in the def2-TZVPD basis with density fitting, in SMD's continuum of water at 25 °C, with SMD18's radii for Br and I and at least 2 Å for each metal. Elements past Kr have def2's scalar-relativistic core potentials, and there is no other relativity, no spin–orbit coupling and no counterpoise correction. The second continuum is C-PCM, with 1.2 times the van der Waals radii (1.32 Å for H, and at least 2.4 Å for metals) and no surface tensions. The values in a vacuum are on the same structures. There most ions with two or more negative charges don't bind their last electrons, which only the basis holds in. CCSD(T) is a composite estimate of its basis limit in a vacuum, with ωB97M-V's solvation energy added: Hartree–Fock in quadruple zeta, MP2's correlation extrapolated from triple and quadruple zeta (both by PySCF), and Psi4's DLPNO-CCSD(T) less its local MP2 in triple zeta, with its normal cut-offs, but for a tight one on pairs and looser ones on triples. The bases are jun-cc-pV(n+d)Z for H, B to F and Al to Cl, cc-pwCVnZ for the d block, and aug-cc-pwCVnZ less its highest diffuse shell for the heavier p block, with core potentials from Cu on. The d block's outer cores and the heavier p block's d shells are correlated, and other cores are frozen. On 14 small reactions of ours, the local approximation was 0.014 eV (0.6% of their mean size) from canonical CCSD(T) on average, and at most 0.04 eV (3%), and bound every complex a little too weakly.", "water": "With outer waters, a water molecule's chemical potential is the step from (H₂O)₁₂ to (H₂O)₁₃, by the means of about 16 searches of each. Without them, it's that of one molecule in the continuum, at 55.34 mol/L.", "protons": "With outer waters, the proton's chemical potential is calculated, as the step from (H₂O)₁₂ to H⁺(H₂O)₁₂. Without them it isn't calculated: its hydration free energy is −1112.5 kJ/mol, which Tissandier and colleagues derived from measurements (as given by Kelly, Cramer and Truhlar, J. Phys. Chem. B 111, 408).", "properties": "Charges, spins and Wiberg's bond orders are of ωB97M-V's orbitals in SMD, in intrinsic atomic orbitals that are built on the free atoms' Hartree–Fock orbitals. The frontier levels are that calculation's too, where the lowest empty one is often a diffuse state, and the dipole is about the centre of mass.", "tests": "Of 464 species that were searched again with twice the starts, 13 came out over 14 kJ/mol lower with outer waters, which is 2.5 powers of ten in a constant, and 13 as much higher. The largest fall was 25 kJ/mol. Of 925 searches of outer waters on ions that had several, 1 ended over 25 kJ/mol above their middle one, or the lower of two. Such a stray is left out, but wouldn't be noticed in a complex with a ligand, which nearly always has only one. In 189 reactions with no outer waters, ωB97M-V/def2-QZVPPD was 2.9 kJ/mol from the main method on average (4.2% of their free energies' mean size). In 189 reactions with no outer waters, ωB97M-V by Psi4 was 0.9 kJ/mol from the main method on average (1.3% of their free energies' mean size).", "runs": "The runs below include those on rival forms, whose warnings needn't apply to the forms that are used."}, "results": [{"model": "with 12 outer waters", "equation": "[Au(C₂HO₄)(H₂O)₃]²⁺ ⇌ [Au(C₂O₄)(H₂O)₂]⁺ + H₂O + H⁺", "known_error": "Against 183 pKa values of complexes and oxoacids that were measured, or follow from measured constants, ωB97M-V's values with 12 outer waters were 1.6 powers of ten off on average (26% of their mean size), with a mean error of −0.3. The other methods' average misses were: PBE0-D3(BJ) 2.2, r²SCAN-D4 2.6, CCSD(T) 2.1 (on 81). Between like-charged cases that differ only in the ion or the ligand, the 1548 changes were off by 55% of their measured mean size, and 90% of the 1221 of a power of ten or more had the right sign. Within one oxidation state, the 563 changes were off by 80% of their measured mean size, and 85% of the 362 of a power of ten or more had the right sign. The check of ωB97M-V, whose marks were 2 powers of ten, 50% and 85%, was missed. For the 27 with this case's charges, the mean error was −0.4, with a standard deviation of 1.6. Too few have this ion or this ligand to give an error for those.", "scatter": "Independent searches of one solute's outer waters scatter by about 6 kJ/mol, which here is a standard deviation of about 1.4 in the value.", "pKa": {"ωB97M-V": -5.6, "PBE0-D3(BJ)": -7.6, "r²SCAN-D4": -7.6, "CCSD(T)": -8.8}, "agreement": "The 4 methods agree in sign, and span 3.2, or 57% of ωB97M-V's value. They share the structures and the model of the water, whose errors aren't in that spread."}, {"model": "with no outer waters", "equation": "[Au(C₂HO₄)(H₂O)₃]²⁺ ⇌ [Au(C₂O₄)(H₂O)₂]⁺ + H₂O + H⁺", "known_error": "Against 184 pKa values of complexes and oxoacids that were measured, or follow from measured constants, ωB97M-V's values with no outer waters were 3.7 powers of ten off on average (61% of their mean size), with a mean error of −1.6. The other methods' average misses were: PBE0-D3(BJ) 3.7, r²SCAN-D4 3.6, LC-ωPBE-D3(BJ) 3.8, CCSD(T) 4.3 (on 98). Between like-charged cases that differ only in the ion or the ligand, the 1583 changes were off by 91% of their measured mean size, and 87% of the 1256 of a power of ten or more had the right sign. Within one oxidation state, the 564 changes were off by 118% of their measured mean size, and 85% of the 363 of a power of ten or more had the right sign. The check of ωB97M-V, whose marks were 2 powers of ten, 50% and 85%, was missed. For the 27 with this case's charges, the mean error was −3.1, with a standard deviation of 2.6. Too few have this ion or this ligand to give an error for those.", "pKa": {"ωB97M-V": -21.1, "PBE0-D3(BJ)": -19.0, "r²SCAN-D4": -20.4, "LC-ωPBE-D3(BJ)": -18.8, "CCSD(T)": -22.6}, "agreement": "The 5 methods agree in sign, and span 3.8, or 18% of ωB97M-V's value. They share the structures and the model of the water, whose errors aren't in that spread.", "in_another_continuum": {"ωB97M-V in C-PCM": -27.9}}], "free_energy's_parts_kJ_per_mol": {"ωB97M-V energy in a vacuum": 529.9, "ωB97M-V SMD solvation": 551.0, "the protons' cited hydration": -1112.5, "B3LYP-D4 nuclear motion, with spin and symmetry": -88.9, "total with no outer waters": -120.5, "ωB97M-V change to the model with outer waters": 88.3, "total with 12 outer waters": -32.2}, "species": [{"species": "[Au(C₂HO₄)(H₂O)₃]²⁺", "spin": "singlet", "spins_tried": ["singlet"], "coordination_number": 4, "shape": "square planar", "opposite_each_other": ["H₂O and H₂O", "H₂O and carboxyl O of C₂HO₄"], "bonds_to_the_centre": [{"donor": "carboxyl O of C₂HO₄", "B3LYP-D4_lengths_Å": [1.976], "ωB97M-V_bond_orders": [0.49]}, {"donor": "H₂O", "B3LYP-D4_lengths_Å": [2.008, 2.024, 2.04], "ωB97M-V_bond_orders": [0.43, 0.38, 0.35]}], "ωB97M-V_charges_e": {"Au": 1.59, "C₂HO₄": -0.44, "H₂O, on average": 0.28}, "the_ligands'_movable_protons_are_on": {"carboxyl O": 1}, "most_positive_proton": {"on": "O", "ωB97M-V_charge_e": 0.478, "B3LYP-D4_bond_length_Å": 0.981}, "ωB97M-V_levels_eV": {"highest filled": -11.167, "lowest empty": -2.848}, "ωB97M-V_dipole_D": 16.67, "ωB97M-V_SMD_solvation_energy_kJ_per_mol": -1048.0, "CCSD_T1_diagnostic": 0.0206, "B3LYP-D4_zero_point_energy_kJ_per_mol": 307.8, "symmetry_number": 2, "searched": {"relaxations by the learned potential": 220, "constitutions ranked by DFT": 18, "forms that DFT began to relax": 9}, "other_forms": [{"form": "[Au(C₂H₂O₄)(OH)(H₂O)₂]²⁺", "spin": "singlet", "shape": "square planar", "donors": {"carboxyl O of C₂H₂O₄": 1, "H₂O": 2, "OH": 1}, "the_ligands'_movable_protons_are_on": {"carboxyl O": 2}, "free_energy_above_it_with_no_outer_waters_kJ_per_mol": {"ωB97M-V": -0.7, "PBE0-D3(BJ)": 6.7, "r²SCAN-D4": 9.1, "LC-ωPBE-D3(BJ)": 3.0}}, {"form": "[Au(C₂HO₄)(H₂O)₂]²⁺", "spin": "singlet", "shape": "square planar", "donors": {"carboxyl O of C₂HO₄": 2, "H₂O": 2}, "the_ligands'_movable_protons_are_on": {"carboxyl O": 1}, "free_energy_above_it_with_no_outer_waters_kJ_per_mol": {"ωB97M-V": -6.3, "PBE0-D3(BJ)": -4.2, "r²SCAN-D4": -3.4, "LC-ωPBE-D3(BJ)": -7.9}}], "B3LYP-D4_harmonic_wavenumbers_cm⁻¹": "47 62 79 122 152 167 178 206 220 230 270 290 349 379 453 476 501 503 552 577 673 720 733 766 835 891 917 943 954 1092 1189 1264 1441 1602 1607 1612 1744 1772 2959 3621 3626 3650 3655 3692 3694", "B3LYP-D4_atoms_Å": "Au 0.000 0.000 0.000; O -0.294 1.951 0.120; C 0.070 2.927 -0.686; O 0.006 4.077 -0.315; C 0.484 2.614 -2.144; O -0.017 1.720 -2.805; O 1.372 3.464 -2.580; O 1.334 0.179 1.511; O 0.211 -2.029 -0.022; O -1.289 -0.126 -1.534; H 1.599 3.288 -3.517; H 1.189 0.995 2.036; H 1.296 -0.573 2.139; H -0.185 -2.452 0.768; H 1.153 -2.301 -0.043; H -1.268 -1.012 -1.954; H -0.952 0.550 -2.213", "its_clusters_with_outer_waters": [{"hydrogen_bonds_given_to_the_outer_waters": 7, "hydrogen_bonds_taken_from_them": 1, "ωB97M-V_charge_on_them_e": 0.93, "B3LYP-D4_bonds_to_the_centre_Å": {"carboxyl O of C₂HO₄": [2.003], "H₂O": [2.001, 2.002, 2.006]}, "ωB97M-V_chemical_potential_less_that_with_no_outer_waters_kJ_per_mol": -134.4}], "the_first_cluster's_B3LYP-D4_atoms_Å": "Au 0.000 0.000 0.000; O -1.744 0.944 -0.277; C -1.886 2.226 -0.474; O -2.984 2.744 -0.571; C -0.602 3.084 -0.624; O 0.447 2.586 -1.008; O -0.798 4.330 -0.324; O -0.011 0.646 1.894; O 1.696 -1.047 0.221; O -0.153 -0.673 -1.879; H 0.057 4.900 -0.409; H 0.508 1.527 2.039; H 0.354 -0.044 2.577; H 1.565 -1.834 0.866; H 2.452 -0.448 0.576; H 0.234 -1.623 -1.957; H 0.365 -0.101 -2.568; O 3.581 0.473 1.058; H 3.400 1.389 0.716; H 4.439 0.212 0.688; O 2.887 2.941 0.223; H 2.139 2.953 -0.413; H 3.527 3.601 -0.082; O 1.209 2.835 2.376; H 1.906 2.988 1.695; H 1.683 2.739 3.216; O 1.251 -2.954 1.871; H 2.016 -3.509 2.090; H 1.086 -2.374 2.662; O 1.025 -2.028 -4.838; H 1.807 -2.414 -5.262; H 0.900 -2.544 -4.017; O 1.072 0.478 -3.775; H 1.185 -0.369 -4.280; H 1.969 0.772 -3.550; O -0.549 -4.033 0.023; H 0.021 -3.732 0.766; H -0.636 -4.991 0.137; O 0.741 -3.066 -2.121; H 1.678 -3.094 -1.869; H 0.263 -3.531 -1.378; O 3.368 0.094 3.803; H 3.498 0.314 2.851; H 3.409 0.943 4.269; O 0.902 -0.972 3.622; H 0.384 -0.957 4.468; H 1.804 -0.595 3.811; O -0.621 -0.957 5.871; H -0.265 -1.494 6.597; H -0.735 -0.073 6.254; O 1.269 5.838 -0.429; H 1.637 5.931 -1.323; H 1.984 5.437 0.094"}, {"species": "[Au(C₂O₄)(H₂O)₂]⁺", "spin": "singlet", "spins_tried": ["singlet"], "coordination_number": 4, "shape": "square planar", "opposite_each_other": ["H₂O and carboxyl O of C₂O₄", "H₂O and carboxyl O of C₂O₄"], "bonds_to_the_centre": [{"donor": "carboxyl O of C₂O₄", "B3LYP-D4_lengths_Å": [1.976, 1.978], "ωB97M-V_bond_orders": [0.49, 0.49]}, {"donor": "H₂O", "B3LYP-D4_lengths_Å": [2.053, 2.056], "ωB97M-V_bond_orders": [0.32, 0.32]}], "ωB97M-V_charges_e": {"Au": 1.54, "C₂O₄": -1.07, "H₂O, on average": 0.26}, "most_positive_proton": {"on": "O", "ωB97M-V_charge_e": 0.471, "B3LYP-D4_bond_length_Å": 0.979}, "ωB97M-V_levels_eV": {"highest filled": -10.96, "lowest empty": -2.33}, "ωB97M-V_dipole_D": 22.59, "ωB97M-V_SMD_solvation_energy_kJ_per_mol": -466.2, "CCSD_T1_diagnostic": 0.022, "B3LYP-D4_zero_point_energy_kJ_per_mol": 206.1, "symmetry_number": 2, "searched": {"relaxations by the learned potential": 220, "constitutions ranked by DFT": 14, "forms that DFT began to relax": 9}, "other_forms": [{"form": "[Au(C₂HO₄)(OH)(H₂O)₂]⁺", "spin": "singlet", "shape": "square planar", "donors": {"carboxyl O of C₂HO₄": 1, "H₂O": 2, "OH": 1}, "the_ligands'_movable_protons_are_on": {"carboxyl O": 1}, "free_energy_above_it_with_no_outer_waters_kJ_per_mol": {"ωB97M-V": 14.1, "PBE0-D3(BJ)": 15.8, "r²SCAN-D4": 19.8, "LC-ωPBE-D3(BJ)": 17.0}}], "B3LYP-D4_harmonic_wavenumbers_cm⁻¹": "35i 66 88 91 158 189 192 218 296 343 395 458 469 477 603 605 702 727 803 821 886 890 910 1196 1332 1588 1596 1776 1808 3649 3653 3718 3721", "B3LYP-D4_atoms_Å": "Au 0.000 0.000 0.000; O 1.605 -0.686 -0.926; C 2.165 0.203 -1.727; O 3.153 -0.035 -2.376; C 1.451 1.578 -1.766; O 0.383 1.666 -0.995; O 1.843 2.493 -2.449; O -0.371 -1.783 0.948; O -1.647 0.840 0.900; H 0.420 -2.359 0.977; H -0.662 -1.663 1.875; H -1.546 0.904 1.871; H -2.461 0.318 0.743", "forms_compared_with_outer_waters": {"about": "Each is from its own search, and as DFT left it. Their free energies are by ωB97M-V and the learned potential's vibrations, and are unsure by about 10 kJ/mol. ", "forms": [{"form": "[Au(C₂O₄)(H₂O)₂]⁺", "spin": "singlet", "shape": "square planar", "donors": {"carboxyl O of C₂O₄": 2, "H₂O": 2}, "free_energy_kJ_per_mol": 0}, {"form": "[Au(C₂HO₄)(OH)(H₂O)₂]⁺", "spin": "singlet", "shape": "square planar", "donors": {"carboxyl O of C₂HO₄": 1, "H₂O": 2, "OH": 1}, "the_ligands'_movable_protons_are_on": {"carboxyl O": 1}, "free_energy_kJ_per_mol": 12}]}, "its_clusters_with_outer_waters": [{"hydrogen_bonds_given_to_the_outer_waters": 4, "hydrogen_bonds_taken_from_them": 2, "ωB97M-V_charge_on_them_e": 0.55, "B3LYP-D4_bonds_to_the_centre_Å": {"carboxyl O of C₂O₄": [1.986, 2.001], "H₂O": [2.006, 2.01]}, "ωB97M-V_chemical_potential_less_that_with_no_outer_waters_kJ_per_mol": -62.2}], "the_first_cluster's_B3LYP-D4_atoms_Å": "Au 0.000 0.000 0.000; O 1.811 -0.610 -0.543; C 2.369 0.147 -1.454; O 3.489 -0.055 -1.877; C 1.489 1.326 -1.955; O 0.312 1.416 -1.379; O 1.875 2.092 -2.811; O -0.214 -1.478 1.340; O -1.820 0.726 0.451; H 0.650 -2.078 1.406; H -0.519 -1.123 2.287; H -1.786 1.234 1.355; H -2.514 -0.031 0.556; O -1.747 1.910 2.696; H -2.677 1.964 3.033; H -1.377 2.827 2.669; O -4.333 1.673 3.488; H -4.689 2.109 4.277; H -4.944 1.911 2.737; O -5.936 2.232 1.401; H -5.641 3.013 0.909; H -5.898 1.486 0.748; O -2.003 -3.395 0.381; H -1.375 -2.762 0.796; H -2.313 -3.953 1.112; O 4.127 -2.448 0.169; H 4.857 -2.201 0.758; H 4.041 -1.698 -0.446; O 1.711 -3.088 1.407; H 1.336 -3.770 0.795; H 2.556 -2.795 0.988; O -3.589 -1.104 0.733; H -3.708 -1.152 1.718; H -3.191 -1.967 0.476; O -0.617 4.376 2.539; H -0.704 4.917 3.340; H -1.004 4.921 1.835; O -1.020 -0.606 3.548; H -1.098 0.362 3.383; H -1.963 -0.891 3.612; O -5.778 0.140 -0.350; H -6.555 -0.439 -0.318; H -5.032 -0.407 -0.006; O -3.749 -0.981 3.434; H -4.058 -0.047 3.559; H -4.343 -1.540 3.957; O 0.403 -4.763 -0.333; H -0.504 -4.417 -0.183; H 0.357 -5.701 -0.091"}], "run_times": ["a search by a learned potential (OrbMol-v2, with a cheap continuum), with single points and forces by B3LYP-D4 in C-PCM water in PySCF, 2 runs (19 to 20 atoms): 173 to 482 s each on 16 vCPUs (AMD EPYC, Intel Xeon).", "relaxation of the likeliest forms by B3LYP-D4 in C-PCM water, in PySCF, 3 runs (16 to 20 atoms): 500 to 654 s each on 8 vCPUs (AMD EPYC, Intel Xeon).", "a search by a learned potential (OrbMol-v2, with a cheap continuum), with single points by B3LYP-D4 in C-PCM water in PySCF (3 atoms): 18 s on 8 vCPUs (AMD EPYC).", "relaxation of the likeliest forms by B3LYP-D4 in C-PCM water, in PySCF (3 atoms): 17 s on 4 vCPUs (AMD EPYC).", "vibrations by B3LYP-D4 in C-PCM water, in PySCF (3 atoms): 5 s on 4 vCPUs (AMD EPYC).", "def2-TZVPD single points in PySCF, in four functionals in SMD water, and in ωB97M-V also in C-PCM and a vacuum, 10 runs (3 to 17 atoms): 11 to 669 s each on 4 vCPUs (AMD EPYC, Intel Xeon).", "vibrations by B3LYP-D4 in C-PCM water, in PySCF, 6 runs (13 to 17 atoms): 257 to 352 s each on 16 vCPUs (AMD EPYC, Intel Xeon).", "a search of outer waters by a learned potential (OrbMol-v2, with a cheap continuum), 4 runs (49 to 53 atoms): 771 to 1,111 s each on 32 vCPUs (AMD EPYC, Intel Xeon).", "relaxation with outer waters by B3LYP-D4 in C-PCM water, in PySCF, 4 runs (49 to 53 atoms): 821 to 4,675 s each on 16 vCPUs (AMD EPYC, Intel Xeon).", "def2-TZVPD single points in PySCF, in three functionals in SMD water, 2 runs (52 to 53 atoms): 1,071 to 1,205 s each on 32 vCPUs (AMD EPYC, Intel Xeon).", "vibrations with outer waters by B3LYP-D4 in C-PCM water, in PySCF, 4 runs (49 to 53 atoms): 1,588 to 4,446 s each on 32 vCPUs (AMD EPYC, Intel Xeon).", "def2-TZVPD single points in PySCF, in three functionals in SMD water (49 atoms): 1,675 s on 16 vCPUs (Intel Xeon)."]}